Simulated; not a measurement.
{"formula": "Sr6In5Ga", "space_group": "Cmmm", "property": "orbital make-up of the electronic states", "method": {"name": "r²SCAN, with Löwdin's projections of the states", "program": "our DFT code", "known_error": "In our tests on 61 crystals, our DFT code and VASP agreed within 0.05 eV on a centre and 1 point on a share nine times in ten, but another choice of orbitals often changes a share by 10 to 60% of itself, and typically moves a centre by 0.1 eV, or by 0.3 for an early metal's d and 0.7 for a metal's p."}, "notes": ["Our DFT code projects the states on free atoms' orbitals, made orthogonal by Löwdin's method, and our own script averages over energy, so counts and shares are approximate.", "A shell's centre is the mean energy of the middle 80% of its filled states, over all its element's atoms, and its marks are the means around their 10% and 90% points. Its count includes its share of the bonds, so a formally empty shell has one too.", "Energies are from the Fermi level, and states are counted down to −17 eV. A shell may have gaps between its marks, so its centre is a mean and needn't be a level. Weight in a distant band can pull a mark far out, and the centre too.", "Densities of states are of both spins, and are converged to about 5%, except beside narrow peaks and in dips. Those at the Fermi level are averaged over about 0.1 eV, so beside a steep edge they take in its tail.", "The rest of the states lies in shells that aren't named, such as most elements' outer s, or in no orbital, as between the atoms. Most metals' empty p shells aren't projected on, so their neighbours' counts and shares take in part of that weight.", "The empty d shell of Sr is projected on for the shares, and not for the counts.", "The d shell of Sr is wide enough to take in part of the neighbours' states, so its weight at the Fermi level can be too high.", "These states are calculated without spin–orbit coupling, which would split In 5p."], "values": {"filled_shells": {"In 5s": {"electrons_per_atom": 1.6, "centre_eV": -5.17, "lower_mark_eV": -6.2, "upper_mark_eV": -3.0}, "In 5p": {"electrons_per_atom": 2.6, "centre_eV": -1.22, "lower_mark_eV": -3.4, "upper_mark_eV": -0.3}, "Ga 4s": {"electrons_per_atom": 1.7, "centre_eV": -5.7, "lower_mark_eV": -6.5, "upper_mark_eV": -3.6}, "Ga 4p": {"electrons_per_atom": 2.7, "centre_eV": -1.12, "lower_mark_eV": -2.9, "upper_mark_eV": -0.3}}, "states_at_the_fermi_level_per_eV_per_atom": 0.51, "mean_states_per_eV_per_atom_in_ranges_from_the_fermi_level": {"−1.5 to 0 eV": 0.75, "−0.3 to 0 eV": 0.54, "0 to 0.3 eV": 0.52, "0 to 1.5 eV": 0.51}, "shares_at_the_fermi_level_percent": {"In 5p": 44, "Sr 4d": 36, "Ga 4p": 11, "In 5s": 4, "Ga 4s": 1, "the rest": 4}, "states_at_the_fermi_level_per_eV_per_atom_of_its_element": {"Sr 4d": 0.37, "In 5s": 0.048, "In 5p": 0.54, "Ga 4s": 0.045, "Ga 4p": 0.67}}, "structure": {"cell": {"a": 5.694, "b": 17.088, "c": 8.061}, "sites": [["Sr", "4k", 0, 0, 0.2575], ["Sr", "8n", 0, 0.3366, 0.2532], ["In", "2b", 0.5, 0, 0], ["In", "4i", 0, 0.168, 0], ["In", "4j", 0, 0.1702, 0.5], ["Ga", "2c", 0.5, 0, 0.5]], "relaxed_in": "r²SCAN", "starting_structure": "a calculated one from the Alexandria database"}, "ground_state": {"method": "r²SCAN", "program": "our DFT code", "energy_above_hull_meV_per_atom": 43, "magnetic_order": "none"}, "notes_on_the_results": {"notes": ["Within 1.5 eV of the Fermi level the density of states, per eV and atom and averaged over about 0.1 eV, is highest (1.16) at −1.30 eV. It stays above half of that from −1.58 to −0.43 eV, which reaches beyond those 1.5 eV. Within 1.5 eV of the Fermi level it is lowest (0.45) at +0.40 eV."]}, "run_times": {"this_property": ["Our DFT code, r²SCAN single point with density of states, 2 runs (12 atoms, 245 k-points, 1,152-point k-mesh for the density of states): 56 to 72 s each on 16 vCPUs (AMD EPYC).", "Of these, the runs added for the analysis of the shells (methods run: r²SCAN) used 15 vCPU-minutes.", "Of these, the runs added for the analysis of the Fermi level (methods run: r²SCAN) used 19 vCPU-minutes.", "A calculation may also rest on runs that weren't added for it."]}}